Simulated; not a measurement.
{"guest": "Br", "face": "NiAl(100)", "about": "Br in place of Ni, from the face inwards. That bears on whether it gathers at the face of a growing film of NiAl, or is buried in it. The face was cut from the crystal with a = 2.88 Å, with Al outermost.", "method": "Plane-wave PAW DFT in VASP 6.6.1, with its usual datasets at 450 eV. rev-vdW-DF2 made the structures, from the proposals of the learned potential PET-MAD. RPBE, BEEF-vdW and r²SCAN+rVV10 are single points on those, with all lengths scaled to each one's own lattice. The face is an ideal one, in a small cell with no other defect, and energies are electronic unless they say otherwise. The slab is Al40Ni32, 11.5 Å thick with its lowest 24 atoms held, in a cell of 0.66 nm² by 25 Å. Its k-mesh is 3×3 for structures and 4×4 shifted for energies, which are extrapolated from a Gaussian smearing of 0.2 eV, and have a dipole correction. The slab's runs have no spin, and each state was tested for a magnet from one start in rev-vdW-DF2. Against rev-vdW-DF2's, lengths are +1.3% in RPBE, +0.7% in BEEF-vdW, -0.7% in r²SCAN+rVV10. The guest is counted from HBr less ½ H2, in the gas, and the atom that it replaces from ferromagnetic solid Ni, which needn't be in equilibrium with this compound.", "search": "One Ni atom was replaced in each of 2 of its planes. At each site, PET-MAD relaxed 32 starts up to 1.5 Å off the site, and DFT the lowest one or two that stayed within 2.4 Å of it and left the other atoms on theirs. Any structure in which whole planes of the film had slid was set aside, even if lower, since these values are for the unfaulted film. The guest may be lower between the atoms, on top of the face, or where a neighbour has filled the site, none of which is sought here, and nor is any barrier.", "known_errors": ["Our check against measurements, mostly quoted ones, had only lone atoms in pure metals, with no halogen and only two on a lattice site. It added the interstitials' zero-point energies. For the deepest H's energy against the enthalpy of solution in the bulk, in 14 cases (H), rev-vdW-DF2 was off by a mean 0.11 eV (24% of their mean size), and by 21% in the changes between them, which met our mark. The first figure is 42% in RPBE, 52% in BEEF-vdW and 23% in r²SCAN+rVV10. For the face's state against the deepest, beside the enthalpy of segregation, in 15 cases (C, S, Si and H), rev-vdW-DF2 was off by a mean 0.29 eV (23% of their mean size), and by 56% in the changes between them, which missed our mark. The first figure is 25% in RPBE, 25% in BEEF-vdW and 30% in r²SCAN+rVV10. Those on a lattice site were off by 0.70 eV (50%) and 0.75 eV (79%), against measurements that we had marked beforehand as weak.", "In random samples, the differences between a case's states and tops moved by a mean 0.01 eV (1% of their mean size) and at most 0.10 eV, in 174 cases, with two more k-points each way in rev-vdW-DF2. Lone atoms' formation energies then moved by a mean 0.01 eV (1% of their mean size) and at most 0.14 eV, in 171 cases. The Bader charges' grid wasn't tested.", "Our DFT code, a second code with its own datasets, differed on the energies between states and tops by a mean 0.02 eV (1% of their mean size) and at most 0.14 eV, in 122 cases, and in r²SCAN+rVV10 by a mean 0.02 eV (1% of their mean size) and at most 0.15 eV, in 122 cases. It didn't repeat the formation energies.", "On lattice sites, a larger slab moved those differences in rev-vdW-DF2 by a mean 0.11 eV (13% of their mean size) and at most 0.53 eV, in 18 cases, and the formation energies by a mean 0.09 eV (5% of their mean size) and at most 0.59 eV, in 20 cases.", "Between the atoms, a larger slab moved those differences in rev-vdW-DF2 by a mean 0.08 eV (4% of their mean size) and at most 0.37 eV, in 9 cases, and the formation energies by a mean 0.05 eV (4% of their mean size) and at most 0.20 eV, in 9 cases.", "With three times the starts, on the same potential, 1 of 119 states and 1 of 15 tops were new or over 0.05 eV lower."], "sites": [{"site_under_the_outermost_atoms_Å": 1.4, "outcome": "No minimum was found with the guest on that site. DFT's starts ended 2 with the guest over 2.4 Å from the site."}, {"site_under_the_outermost_atoms_Å": 4.3, "the_guest_lies": "in the site", "formation_energy_eV": {"rev-vdW-DF2": 4.6, "RPBE": 5.15, "BEEF-vdW": 4.98, "r²SCAN+rVV10": 5.35, "range": "0.75 eV, 15% of their mean size", "signs": "agree"}, "in_rev-vdW-DF2": {"move_off_the_site_Å": 0.35, "height_over_the_clean_face's_outermost_atoms_Å": -3.95, "nearest_neighbours_Å": {"Ni": [2.61, 2.97, 2.98, 2.98, 2.98], "Al": [2.66, 2.66, 2.66, 2.66, 2.77, 2.77, 2.77, 2.77]}, "bader_charge_e": -1.06, "largest_move_of_a_film_atom_Å": 0.46, "it_and_its_neighbours_Å": "Br 0.00 0.00 -3.95; Ni 0.00 0.00 -1.34; Al -2.29 0.00 -2.60; Al 0.00 2.29 -2.60; Al 0.00 -2.29 -2.60; Al 2.29 0.00 -2.60; Al -2.11 0.00 -5.75; Al 0.00 2.11 -5.75; Al 0.00 -2.11 -5.75; Al 2.11 0.00 -5.75; Ni -2.09 2.10 -4.21; Ni -2.10 -2.10 -4.21; Ni 2.10 2.10 -4.21; Ni 2.10 -2.10 -4.21"}}], "doubts": ["Some of these results are doubtful; see the notes after them."], "notes_on_the_results": {"doubts": ["The clean slab may be a magnet, as its test with spin gave no usable energy.", "The state at 4.3 Å may be a magnet, as its test with spin gave no usable energy."]}, "run_times": ["rev-vdW-DF2 single points on a crystal at several volumes in VASP, 2 runs (1 to 2 atoms): 356 to 381 s each on 16 vCPUs (AMD EPYC).", "RPBE single points on a crystal at several volumes in VASP, 2 runs (1 to 2 atoms): 28 to 41 s each on 16 vCPUs (AMD EPYC).", "BEEF-vdW single points on a crystal at several volumes in VASP, 2 runs (1 to 2 atoms): 380 to 385 s each on 16 vCPUs (AMD EPYC).", "r²SCAN+rVV10 single points on a crystal at several volumes in VASP, 2 runs (1 to 2 atoms): 86 to 106 s each on 16 vCPUs (AMD EPYC).", "a search with the learned potential PET-MAD, 3 runs (72 atoms): 48 to 105 s each on 16 vCPUs (Intel Xeon).", "rev-vdW-DF2 relaxation of a slab in VASP, with the learned potential PET-MAD choosing the steps, 5 runs (72 atoms): 341 to 3,876 s each on 16 vCPUs (AMD EPYC, Intel Xeon).", "rev-vdW-DF2 single point on a slab in VASP, with Bader's charges by critic2, 2 runs (72 atoms): 480 to 515 s each on 16 vCPUs (AMD EPYC, Intel Xeon).", "RPBE, BEEF-vdW and r²SCAN+rVV10 single points on a slab in VASP, 2 runs (72 atoms): 2,121 to 2,879 s each on 16 vCPUs (AMD EPYC, Intel Xeon).", "rev-vdW-DF2 test for spin in VASP, 2 runs (72 atoms): 5,121 to 8,680 s each on 16 vCPUs (AMD EPYC).", "rev-vdW-DF2 relaxation of a molecule, and its single points in four functionals, in VASP, 2 runs (2 atoms): 132 to 145 s each on 16 vCPUs (AMD EPYC)."]}